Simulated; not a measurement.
{"formula": "Cs3PbHg2Cl9", "space_group": "P-3m1", "property": "band gap", "method": {"name": "HSE06, without phonons or spin–orbit coupling, but for the values that name the coupling", "program": "dft", "known_error": "In our tests on 150 semiconductors to which it gave 1 to 4 eV, HSE06 missed the measured gap by 0.3 eV on average, and was up to about 1 eV too narrow in ionic ones."}, "notes": ["The change that spin–orbit coupling makes to the gap is from HSE06 made self-consistent with it.", "In our tests on five halides of Tl or Pb, HSE06's gap with the coupling was 0.4 to 1.0 eV narrower than the measured one."], "values": {"band_gap_eV": 1.28, "gap_type": "indirect", "valence_top_at": "H", "conduction_bottom_at": "A", "least_direct_gap_eV": 2.34, "least_direct_gap_at": "A", "band_gap_with_spin_orbit_eV": 1.2, "least_direct_gap_with_spin_orbit_eV": 2.24}, "structure": {"cell": {"a": 7.611, "c": 9.339}, "sites": [["Cs", "1a", 0, 0, 0], ["Cs", "2d", "1/3", "2/3", 0.3282], ["Pb", "1b", 0, 0, 0.5], ["Hg", "2d", "1/3", "2/3", 0.8422], ["Cl", "3e", 0.5, 0, 0], ["Cl", "6i", 0.1718, 0.8282, 0.6749]], "relaxed_in": "r²SCAN+rVV10", "starting_structure": "a calculated one from the Alexandria database"}, "ground_state": {"method": "r²SCAN+rVV10", "program": "dft", "energy_above_hull_meV_per_atom": 7, "band_gap_eV": 0.74, "band_gap_with_spin_orbit_eV": 0.67, "magnetic_order": "none"}, "run_times": {"this_property": ["HSE06 single point with band energies, 2 runs (15 atoms): 15 s (9 k-points, bands at 2 k-points) and 84 s (36 k-points, bands at 3 k-points) on 16 vCPUs (Intel Xeon).", "HSE06+SOC single point with band energies (15 atoms, 9 k-points, bands at 2 k-points): 1.9 min on 32 vCPUs (Intel Xeon).", "Together these used 87 vCPU-minutes."]}}